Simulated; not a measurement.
{"formula": "IrO3", "space_group": "R-3c", "property": "Bader charges", "method": {"name": "r²SCAN, with Bader's analysis of the density", "program": "our DFT code", "known_error": "In our tests on over 100 crystals, our DFT code's and VASP's mean charges of an element differed by 0.01 e in the median, and by about 0.3 e at most, in perchlorates, where our DFT code's match a calculation with all the electrons."}, "notes": ["A Bader charge is not an oxidation state: in a salt it's usually smaller, and in an alloy it also counts how the atoms share the space.", "Our own script averages the atoms' charges, and gives any maximum of the density on a bond between two like atoms of a non-metal or metalloid to those atoms.", "Electrons between the atoms, as in an electride, count as an atom's unless the density has a maximum there.", "The values leave out spin–orbit coupling."], "structure": {"cell": {"a": 4.809, "c": 12.752}, "sites": [["Ir", "6b", 0, 0, 0], ["O", "18e", 0.3435, 0, 0.25]], "relaxed_in": "r²SCAN", "starting_structure": "a calculated one from the Open Quantum Materials Database"}, "values": {"mean_charges_e": {"Ir": 2.29, "O": -0.76}, "mean_basin_volumes_Å3": {"Ir": 10.5, "O": 10.7}}, "ground_state": {"method": "r²SCAN", "program": "our DFT code", "energy_above_hull_meV_per_atom": 110, "magnetic_order": "none"}, "run_times": {"this_property": ["Our DFT code, r²SCAN single point with Bader charges (8 atoms, 10×10×10 k-mesh): 12 s on 4 vCPUs (AMD EPYC)."]}}